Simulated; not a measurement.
{"formula": "NiZrTeO6", "space_group": "P-31c", "property": "lattice thermal conductivity", "of": {"temperature_K": 300}, "method": {"name": "the phonons' Boltzmann equation with three-phonon, four-phonon and isotope scattering but none by spins, and wave-like tunnelling between branches, on forces from r²SCAN+U", "program": "The DFT code, phono3py 4.13 and FourPhonon 1.3, with our own scripts for the force constants", "known_error": "In our test of r²SCAN near 300 K on 44 crystals that are bonded in three dimensions, it lay typically 13% above single crystals' measured values and 50% above polycrystals', and one in ten was off by a factor of 2. None of those was a metal or a magnet, or held hydrogen."}, "notes": ["The crystal is taken as perfectly ordered, and any mixing of its elements on one kind of site, as in a solid solution, would usually lower the conductivity, and greatly if their masses differ widely.", "The conductivity is a mean over directions, for the perfect lattice as it is at 0 K, whether or not that survives to this temperature.", "The force constants were fitted to the forces in 78 randomly displaced supercells, with Born charges found by perturbation theory with PBEsol+U, on the crystal as relaxed in that, with a U of 6.2 eV on Ni.", "The forces are those of the antiferromagnetic state that was calculated, at 0 K. Heat that the spins carry is left out, and so is their scattering of phonons. That scattering would lower the lattice's part, above all where the spins are disordered. In our test at 300 K, MnF₂, MnO and MnTe, and NiO and Fe₂O₃ with a U, came out at 0.7 to 1.4 times their measured conductivities, but Cr₂O₃ at 3.4 times.", "The strongest bonds set the cubic forces' share, which says little of a loosely held atom.", "The carriers' medians are weighted by the heat that each mode carries, and that of the free path needn't be the product of the other two. These medians follow whichever modes still carry the heat, so more scattering can raise them.", "Branches are counted from the lowest at each wavevector.", "The phonons' mesh has 405 wavevectors, and a listed mode's share of the heat is that of all its equivalent wavevectors together. The modes nearest Γ also stand for the longer waves that the mesh misses, so their shares, and those of the lowest frequencies, depend on the mesh.", "Tunnelling between branches is in the conductivity, and is left out of the shares of the heat and of the medians.", "The heat capacity and the diffusivity too are the vibrations' alone.", "Wavevectors q are in the reciprocal axes of the conventional cell.", "The values leave out spin–orbit coupling.", "The remaining notes are on the crystal's structure and ground state.", "In our tests on oxides of divalent Mn or Ni, the gap in r²SCAN with a U was mostly too narrow, by up to 1.8 eV.", "r²SCAN+U can choose the wrong magnetic order, or give one to a crystal that really has none."], "structure": {"cell": {"a": 5.272, "c": 8.773}, "sites": [["Ni", "2b", 0, 0, 0], ["Zr", "2c", "1/3", "2/3", 0.25], ["Te", "2d", "2/3", "1/3", 0.25], ["O", "12i", 0.0247, 0.36, 0.6303]], "relaxed_in": "r²SCAN+U (U = 2.4 eV on Ni)", "starting_structure": "a calculated one from the Alexandria database"}, "values": {"conductivity_W_per_m_K": 4.4, "conductivity_by_axis_W_per_m_K": {"a": 4.6, "b": 4.6, "c": 4.0}, "isotopically_pure_conductivity_W_per_m_K": 4.5, "conductivity_in_100_nm_grains_W_per_m_K": 3.2, "conductivity_by_axis_within_one_100_nm_grain_W_per_m_K": {"a": 3.4, "b": 3.4, "c": 3.0}, "frequency_below_which_heat_is_carried_in_100_nm_grains_cm-1": {"50%": 89, "90%": 294}, "percent_of_heat_by_the_lowest_three_branches_in_100_nm_grains": 37, "lattice_thermal_diffusivity_mm2_per_s": 1.7, "isochoric_heat_capacity_MJ_per_m3_K": 2.63, "heat_carriers": {"median_free_path_nm": 22, "median_speed_km_per_s": 3.1, "median_lifetime_ps": 6.5, "percent_of_heat_capacity_that_carries_half_the_heat": 0.83}, "frequency_below_which_heat_is_carried_cm-1": {"50%": 64, "90%": 259}, "percent_of_heat_by_frequency_cm-1": {"0 to 50": 30, "50 to 100": 37, "100 to 150": 15, "150 to 200": 4, "200 to 250": 3, "250 to 300": 4, "300 to 350": 2, "over 350": 5}, "percent_of_heat_by_branch": {"1": 11, "2": 24, "3": 9, "4": 18, "5": 3, "6": 6, "7 to 54": 28}, "modes_that_carry_the_most_heat": [{"branch": 4, "at": "q = (1/9, 0, 0)", "equivalent_wavevectors": 6, "frequency_cm-1": 55, "speed_km_per_s": 6.7, "lifetime_ps": 20, "percent_of_heat": 11.4}, {"branch": 2, "at": "q = (1/9, 0, 1/5)", "equivalent_wavevectors": 12, "frequency_cm-1": 36, "speed_km_per_s": 3.1, "lifetime_ps": 43, "percent_of_heat": 9.2}, {"branch": 2, "at": "q = (1/9, 0, 0)", "equivalent_wavevectors": 6, "frequency_cm-1": 28, "speed_km_per_s": 3.3, "lifetime_ps": 40, "percent_of_heat": 5.8}, {"branch": 4, "at": "q = (1/9, 0, 1/5)", "equivalent_wavevectors": 12, "frequency_cm-1": 65, "speed_km_per_s": 5.9, "lifetime_ps": 6.5, "percent_of_heat": 5.0}, {"branch": 3, "at": "q = (0, 0, 1/5)", "equivalent_wavevectors": 2, "frequency_cm-1": 39, "speed_km_per_s": 5.1, "lifetime_ps": 28, "percent_of_heat": 3.2}, {"branch": 1, "at": "q = (1/9, 0, 1/5)", "equivalent_wavevectors": 12, "frequency_cm-1": 34, "speed_km_per_s": 3.2, "lifetime_ps": 14, "percent_of_heat": 3.1}, {"branch": 2, "at": "q = (1/9, 0, 2/5)", "equivalent_wavevectors": 12, "frequency_cm-1": 55, "speed_km_per_s": 2.5, "lifetime_ps": 19, "percent_of_heat": 2.0}, {"branch": 2, "at": "q = (1/9, 1/9, 0)", "equivalent_wavevectors": 6, "frequency_cm-1": 45, "speed_km_per_s": 3.1, "lifetime_ps": 18, "percent_of_heat": 1.6}], "heat_capacity_weighted_anharmonic_linewidth_percent_of_frequency": 2.2, "cubic_forces_at_classical_thermal_displacements_percent_of_harmonic": 13, "four_phonon_percent_of_heat_carrying_phonons_scattering": 9, "tunnelling_percent_of_conductivity": 8}, "ground_state": {"method": "r²SCAN+U", "program": "dft", "energy_above_hull_meV_per_atom": 141, "magnetic_order": "antiferromagnetic"}, "notes_on_the_results": {"notes": ["The conductivity would be 10% higher without four-phonon scattering, and unchanged in the relaxation-time approximation.", "Our own correction for the longest sound waves, which phono3py's mesh samples poorly, gives 15% of the conductivity.", "The grains' walls are taken to scatter every phonon. The conductivity in grains includes 0.33 W/(m K) of tunnelling, which was calculated again with the walls' scattering added to the modes' widths. The values by axis within one grain include tunnelling.", "Tunnelling isn't calculated again for the mean values without four-phonon scattering and with one isotope of each element, but is held at 0.33 W/(m K).", "By the fitted force constants, the lowest optical mode at Γ is 48 cm⁻¹, moving the atoms mostly along c, with 74% of its kinetic energy on Zr and 20% on Te; and the lowest mode of the waves that double the cell, at M, is 49 cm⁻¹, moving the atoms mostly along c, with 71% of its kinetic energy on Zr, 16% on Ni and 11% on O. A mode can be low because its atoms are heavy, so these shares needn't show which atom is held most loosely.", "A separate calculation of its harmonic spectrum, by frozen waves, found no imaginary mode at its own wavevectors."]}, "run_times": {"this_property": ["Drawing of randomly displaced supercells: 2 s on 4 vCPUs (AMD EPYC).", "r²SCAN+U single point, 82 runs (spin-polarised): from 10 s (54 atoms, 6 k-points) to 86 s (90 atoms, 4 k-points) on 16 vCPUs, summing to 46 min.", "PBEsol+U single point (18 atoms, 48 k-points, spin-polarised): 16 s on 4 vCPUs (Intel Xeon).", "PBEsol+U single point (18 atoms, 245 k-points, spin-polarised): 17 s on 16 vCPUs (Intel Xeon).", "PBEsol+U relaxation (18 atoms, 48 k-points, spin-polarised, 5 steps): 13 s on 16 vCPUs (Intel Xeon).", "PBEsol+U single point with band energies, 3 runs (18 atoms, 245 k-points, spin-polarised): from 12 s (bands at 73 k-points) to 21 s (bands at 21 k-points) on 16 vCPUs, summing to 51 s.", "PBEsol+U DFPT permittivity and Born charges with their ground state (18 atoms, 75 k-points, further k-points of its own for the field's response, spin-polarised): 63 s on 16 vCPUs (Intel Xeon).", "phono3py and FourPhonon, phonon Boltzmann transport with three-phonon scattering and randomly sampled four-phonon processes, after a fit of force constants to given forces (18 atoms, 405 three-phonon q-points): 3.4 min on 16 vCPUs (AMD EPYC).", "Together these used 14 vCPU-hours."]}}